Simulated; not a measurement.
{"formula": "Pt8SiB2", "space_group": "C2/m", "property": "optical response and colour of a metal", "method": {"name": "r²SCAN", "program": "dft", "known_error": "In our tests on 21 metals, its reflectance near 633 nm missed the measured one by 4 percentage points in the median, but by 19 to 28 in copper, TiN and AuAl₂, and in an earlier test by 38 in VN."}, "notes": ["The spectrum is that of independent particles, without local fields or spin–orbit coupling. The free electrons' damping isn't calculated, but taken as 0.1 eV. The transitions between bands are smeared by 0.1 eV, and their lifetimes, which would smooth peaks and dips, are left out.", "A reflectance is a flat surface's at normal incidence, and the colour is that of its mirror reflection in daylight. They and ε are means over polarisations. The film is free-standing and has that mean ε, and the sunlight is AM1.5G. The sphere is far smaller than the wavelength, and a value for a range is a mean over photon energy.", "The lowest plasmon is taken as the first energy at which ε₁ rises through zero with an ε₂ under 2, or under 5 if that zero is sharp. The strongest peak of energy loss can lie far higher. Over 8 eV ε₁ often grazes zero, so the plasmon can be many eV wide, and another zero could have counted. Its energy hasn't been tested against measurement."], "values": {"unscreened_plasma_energy_of_free_electrons_eV": 5.1, "least_unscreened_plasma_energy_over_polarisations_eV": 4.36, "polarisation_of_plasmon_and_onset": "in the direction in which the crystal conducts best", "lowest_plasmon_eV": 19.59, "interband_onset_eV": null, "reflectance_percent": {"450 nm": 55, "550 nm": 58, "633 nm": 57, "650 nm": 57}, "permittivity_at_633_nm": {"ε1": -1.9, "ε2": 21}, "interband_ε2": {"0.5 eV": 107, "0.75 eV": 58, "1 eV": 37, "1.25 eV": 29, "1.5 eV": 22, "2 eV": 21, "3 eV": 14, "5 eV": 7.7}, "plasmonic_quality_−ε1/ε2_at_633_nm": 0.09, "colour_CIELAB": {"L*": 81, "a*": -2, "b*": 2, "C*": 3}, "sunlight_absorbed_by_an_opaque_piece_percent": 35, "daylight_through_a_10_nm_film_percent": 21, "width_of_hyperbolic_range_eV": 0.0, "absorption_of_a_small_sphere_in_water_um2_per_um3": {"400 to 700 nm": 15, "700 to 1350 nm": 4.8}, "mean_interband_ε2_from_800_to_2500_nm": 45}, "structure": {"cell": {"a": 15.052, "b": 3.496, "c": 5.961, "beta": 94.26}, "sites": [["Pt", "4i", 0.0646, 0, 0.6561], ["Pt", "4i", 0.1808, 0, 0.0315], ["Pt", "4i", 0.3032, 0, 0.3976], ["Pt", "4i", 0.4312, 0, 0.7611], ["Si", "2a", 0, 0, 0], ["B", "4i", 0.2807, 0, 0.7522]], "relaxed_in": "r²SCAN", "starting_structure": "a calculated one from the Alexandria database"}, "ground_state": {"method": "r²SCAN", "program": "dft", "energy_above_hull_meV_per_atom": 74, "magnetic_order": "none"}, "notes_on_the_results": {"notes": ["The free electrons' plasma energy is 5.10 eV (5.6 along b, 5.3 at 18° from c and 4.4 at 14° from a). The plasmon is given for light polarised in the direction in which the crystal conducts best. That polarisation's ε₁ first rises through zero at 4.55 eV, but with an ε₂ of 7.3 that is too damped to count as a plasmon. The lowest zero that is sharp, or has little loss, is the plasmon at 19.59 eV.", "For light polarised in the direction in which the crystal conducts best, the ε₂ of the transitions between bands is already over 1 at 0.3 eV, the lowest energy that is looked at, so no onset is given. A clear window, in which it stays under 1 just above the plasmon, is looked for only where the plasmon lies under 5 eV.", "At 633 nm, by axis, ε is −6.7 + 21i at 18° from c, −3.0 + 19i along b and 3.8 + 23i at 13° from a. Depending on the polarisation, the reflectance runs from 54 to 61%, a contrast of 7 points.", "The absorption of a small sphere of it in water has no strong, clear peak between 0.5 and 5 eV, but rises to 61 μm² per μm³ by 5 eV. The sphere's plasmon needs ε₁ near −3.5 and a small ε₂.", "From 5.09 eV to 6.56 eV, ε₁ is negative for one polarisation and positive for another, and that is the widest of several such stretches. But to count as hyperbolic it has to be larger in size than ε₂ in both, and no such range is 0.05 eV wide. Within that stretch it comes nearest at 5.76 eV, where ε is −0.66 + 7.0i at 45° from c and 0.53 + 6.9i at 40° from a."]}, "run_times": {"this_property": ["r²SCAN single point with independent-particle optics (11 atoms, 450 k-points, 225-point k-mesh for the optics, 168 bands, k·p interpolation between the k-points): 60 s on 16 vCPUs (AMD EPYC)."]}}